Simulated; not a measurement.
{"formula": "Cs3MnZr7Cl20", "space_group": "R-3c", "property": "relaxed structure and formation energy", "method": {"name": "r²SCAN+rVV10", "program": "dft"}, "notes": ["The hull is built from a list of measured and predicted phases of these elements, in the same method. Most of those were relaxed by a learned potential and then loosely by DFT, which in a few left the potential's cell as it was.", "In our tests the cohesive energies of 22 transition metals missed by 0.4 eV per atom on average, and a compound carries its elements' errors in proportion.", "A label such as Zr1 counts that element's sites, in the structure's order.", "Our list of phases has no other structure of this formula, so none was compared.", "The gap of a halide in r²SCAN+rVV10 is typically 25 to 35% too narrow, by our tests."], "values": {"formation_energy_eV_per_atom": -2.14, "energy_above_hull_meV_per_atom": 3, "cohesive_energy_eV_per_atom": 4.52, "band_gap_eV": 1.39, "gap_is_direct": true, "least_direct_gap_eV": 1.39, "density_g_per_cm3": 3.61, "volume_Å3_per_atom": 26.71, "magnetic_order": "none", "dimensions_of_bonding": 3, "is_polar": false, "nearest_neighbours_Å": {"Zr–Cl": 2.37, "Mn–Zr": 2.41, "Cs–Cl": 3.55}, "neighbours": {"Cs": "12 Cl at 3.55 to 3.77 Å [CsCl₁₂ cuboctahedron]", "Mn": "6 Zr at 2.41 Å [octahedron]", "Zr1": "5 Cl (3 at 2.37 and 2 at 2.46 Å) [ZrCl₅ trigonal bipyramid]", "Zr2": "1 Mn at 2.41 Å and 5 Cl (2 at 2.57, 2 at 2.59 and 1 at 2.73 Å)", "Cl1": "1 Zr at 2.46 Å and 3 Cs at 3.72 Å", "Cl2": "1 Zr at 2.37 Å and 2 Cs at 3.55 Å", "Cl3": "2 Zr at 2.73 Å (132° apart) and 2 Cs at 3.64 Å", "Cl4": "2 Zr at 2.57 Å (83° apart) and 1 Cs at 3.56 Å", "Cl5": "2 Zr at 2.59 Å (83° apart) and 2 Cs at 3.66 and 3.77 Å"}, "shortest_distances_of_other_pairs_Å": {"Zr–Zr": 3.39}, "lowest_mixture_of_other_formulas": [{"formula": "CsMnZr6Cl14", "space_group": "Cmce", "share_of_atoms": 0.71, "formation_energy_eV_per_atom": -2.038, "structure_is_from": "the Materials Project"}, {"formula": "Cs2ZrCl6", "space_group": "Fm-3m", "share_of_atoms": 0.29, "formation_energy_eV_per_atom": -2.402, "structure_is_from": "the Materials Project"}], "energy_above_that_mixture_meV_per_atom": 3}, "structure": {"cell": {"a": 12.791, "c": 35.066}, "sites": [["Cs", "18d", 0.5, 0, 0], ["Mn", "6b", 0, 0, 0], ["Zr", "6a", 0, 0, 0.25], ["Zr", "36f", 0.0032, 0.1547, 0.0399], ["Cl", "12c", 0, 0, 0.1798], ["Cl", "18e", 0.1856, 0, 0.25], ["Cl", "18e", 0.6611, 0, 0.25], ["Cl", "36f", 0.0033, 0.1648, 0.9149], ["Cl", "36f", 0.0044, 0.4973, 0.1667]], "relaxed_in": "r²SCAN+rVV10", "before_relaxation": {"source": "a calculated one from the Materials Project", "space_group": "R-3c", "cell": {"a": 13.184, "c": 35.87}, "sites": [["Cs", "18d", 0.5, 0, 0], ["Mn", "6b", 0, 0, 0], ["Zr", "6a", 0, 0, 0.25], ["Zr", "36f", 0.006, 0.1532, 0.0394], ["Cl", "12c", 0, 0, 0.1812], ["Cl", "18e", 0.1813, 0, 0.25], ["Cl", "18e", 0.6532, 0, 0.25], ["Cl", "36f", 0.0066, 0.1629, 0.9165], ["Cl", "36f", 0.0122, 0.4969, 0.1666]]}}, "notes_on_the_results": {"notes": ["DFT reaches this structure both by itself and after a learned potential has taken the relaxation's first steps. No distortion of lower symmetry was looked for, except any that an order of spins or orbitals brings, so the crystal may be unstable against one.", "Through its 5 Cl, Zr1 shares no corner. Through its 5 Cl, Zr2 shares corners with 5 Zr (Zr–Cl–Zr 83 to 132°). That count leaves out Cs and Mn.", "The formation energy is relative to bcc Cs, antiferromagnetic δ-Mn (lower in r²SCAN+rVV10 than its usual form), ω-Zr (lower in r²SCAN+rVV10 than its usual form) and Cl₂ molecules.", "The relaxed crystal is itself among the listed phases, one from the Materials Project, and the Materials Project or the COD lists a sample in its space group.", "No moments survive from a start with parallel spins.", "The band gap is direct, at Γ."], "on_the_method": {"known_error": "On compounds with a large volume per atom in our tests, it missed measured formation enthalpies by 0.06 eV per atom and volumes by 1.7% on average. Its competing phases and elements may have used any of our builds. Put on one zero, their energies agreed within 0.13 meV per atom in nine of ten, but about one magnetic run in fifty ended in another state."}}, "run_times": {"relaxation_and_ground_state": ["The learned potential PET-OMat, first guess at the structure, which DFT may not use (62 atoms): 10 s on 4 vCPUs (Intel Xeon).", "r²SCAN+rVV10 single point, 3 runs (62 atoms): from 16 s to 21 s (both of those: 9 k-points, spin-polarised) on 16 vCPUs (AMD EPYC), summing to 55 s.", "r²SCAN+rVV10 relaxation, 2 runs (62 atoms): 22 s (4 k-points, 5 steps) and 31 s (9 k-points, 7 steps) on 16 vCPUs (AMD EPYC).", "r²SCAN+rVV10 single point with band energies, 2 runs (62 atoms, 9 k-points): 32 s (bands at 14 k-points) and 34 s (bands at 24 k-points) on 16 vCPUs (AMD EPYC).", "Together these used 47 vCPU-minutes."]}}